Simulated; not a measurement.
{"material": "amorphous SiO₂/largely crystalline HfO₂ with an oxide layer of Ho, at 3.6×10¹⁴ cations/cm²", "family": "thinner and thicker dipole layers between amorphous silica and largely crystalline hafnia", "design": {"dopant": "Ho", "codopant": null, "share": 50, "cations": 4}, "added_cations_1e14_per_cm2": {"Ho": 3.63}, "method": "Learned potentials made this structure. NEP89 quenched the two films, and PET-MAD relaxed them, and then, with every mass set to 25 u, melted the middle of the stack at 5000 K, held it at 3200 K for 4.5 ps, cooled it to 1400 K in 9 ps and then to 100 K, and relaxed it. r²SCAN in our DFT code at 500 eV (PAW, Γ point, dipole correction) then relaxed it for up to 12 steps, towards 0.12 eV/Å. Atoms tagged 0 stayed where the potentials put them, and those tagged 2 moved as one body. The undoped stacks' and crystalline oxides' values were calculated beforehand in our DFT code, with the same PAW files. A threshold shift is the vacuum step of a blank, which is the same stack with a layer of HfO₂, less this stack's. The learned potential is poor for open 4f shells, so it melted Y in place of Ho, and only the DFT relaxation tells the two apart. There Ho is trivalent, with its 4f electrons held in the core, so their levels are left out of the gap. The blank's layer has as many cations as this one. What HSE06 adds to the blank is taken from a blank with eight. No cell was tested for whether bonds still join the silica to the hafnia.", "check_against_measurements": "At this dose the method failed its check. With La, Al and Y, mean shifts from the blank were 0.165 V off, where predicting no shift gives 0.166, though the three came out in the measured order. From the stack with no layer, which wasn't the check's zero, they were 0.05 V off. The measured values were interpolated or scaled from other doses, and the other elements and quantities are unchecked at this one. No measured shift was compared for Ho.", "limits": "There is no silicon channel, gate metal or fixed charge, and the layer was put at the interface by hand. The potentials have no explicit long-range electrostatics. PET-MAD's energies favour large dipoles more than r²SCAN's do, so it probably exaggerates differences between layers. The slab's free faces can set its gap. The melt's height is fixed by an assumed volume for each oxide, which the added thickness mostly repeats.", "note": "This is one small glass. Its step scatters from glass to glass by 0.6 to 1.2 V, depending on the layer, so only the mean of many is a prediction. A state's shares are as our DFT code divides it among the atoms, and another division would give other shares.", "caution": "Some of these results are doubtful; see the notes after them.", "zero_of_the_shifts": "The blank only adds HfO₂ to HfO₂, which should shift nothing, yet its vacuum step lies 0.21 ± 0.05 V from that of the stack with no layer, for an unknown cause. So the zero of these shifts is unsure by about that much, and those from the blank were mostly more negative than the measured ones. This layer's mean shift is negative from the blank and positive from the stack with no layer, so the calculation doesn't show which way it moves a threshold.", "threshold_shift_of_all_cells_V": {"mean": -0.063, "standard_error": 0.062, "cells": 128, "mean_from_the_stack_with_no_layer": 0.15}, "r2SCAN": {"vacuum_step_hafnia_less_silica_eV": -0.911, "slab_gap_eV": 4.24, "highest_filled_state_shares": {"O": 0.94, "Si": 0.0, "Hf": 0.04, "Ho": 0.02}, "lowest_empty_state_shares": {"O": 0.39, "Si": 0.0, "Hf": 0.61, "Ho": 0.0}, "threshold_shift_V": -1.336, "largest_force_left_eV_per_angstrom": 0.444, "dopants": {"Ho": {"effective_coordination_number": 5.04, "oxygen_bond_angstrom": 2.276, "share_of_its_oxygens_on_Si": 0.53, "share_of_its_oxygens_on_Hf": 0.53}}, "Si_O_Si_bridges": 45, "oxygens_on_one_Si": 7, "O_O_bonds": 0}, "structure_from_the_learned_potentials": {"cell_angstrom": [10.5, 10.5, 28.0], "elements": "O O O O Si Si O Si Si Si Si O O Si O O O O Si O O O Si O O O Si Si O Si Si Si Si O O O O Si O O O Si O Si O O O O Si O O O O O O Si Si O Si O O O O O Si O O O O Si O O Hf O O O O O O O O O O O O O O Hf O Hf O Hf O O Hf O O O O O Hf Hf O Hf O O O O O Hf O Hf Hf Hf O Hf O Hf O Hf O O O O O O Hf Hf Hf O Hf O O O Hf Hf Hf O O O O Hf Hf O O O Ho Ho Ho O O Ho O O", "tags": "1110011010111111010010010010010001010111011110111000001101001110101001011121111211222112221122121211212122222221122212121212111222121121211211121111111111", "positions_angstrom": [[1.429, 4.992, 11.319], [10.014, 7.942, 11.959], [2.39, 4.195, 17.069], [1.158, 9.436, 7.332], [10.282, 9.322, 8.138], [6.729, 7.662, 9.91], [6.841, 0.518, 14.045], [3.871, 9.848, 6.646], [6.515, 1.69, 12.972], [7.702, 5.45, 6.598], [3.509, 0.361, 9.496], [3.922, 5.618, 11.86], [0.472, 6.795, 9.763], [9.83, 7.787, 10.353], [2.223, 4.937, 13.73], [8.976, 4.898, 12.627], [6.388, 6.367, 6.399], [2.869, 1.58, 12.542], [8.786, 3.986, 8.991], [4.925, 8.612, 6.476], [10.315, 4.338, 9.304], [4.45, 1.598, 8.968], [5.206, 7.167, 7.159], [0.38, 1.949, 12.125], [5.641, 7.363, 8.724], [8.546, 9.056, 5.558], [2.414, 5.788, 12.409], [4.771, 2.083, 7.455], [7.656, 3.997, 5.863], [1.018, 5.278, 9.76], [1.164, 9.407, 5.72], [3.706, 4.853, 8.055], [9.131, 0.048, 5.961], [4.754, 4.865, 9.416], [3.899, 6.18, 7.119], [8.074, 3.62, 10.367], [9.299, 10.493, 7.591], [7.836, 4.035, 11.915], [6.235, 0.958, 11.556], [6.67, 9.231, 10.271], [9.624, 7.906, 7.678], [1.594, 0.994, 11.704], [2.001, 7.361, 12.539], [5.638, 9.862, 14.193], [4.207, 10.042, 10.701], [0.422, 7.996, 5.312], [2.108, 0.924, 10.115], [8.324, 7.321, 9.952], [5.207, 5.37, 10.925], [3.931, 3.467, 7.223], [6.352, 2.299, 7.322], [4.395, 0.877, 6.411], [0.125, 0.099, 5.255], [2.744, 9.601, 5.462], [0.364, 2.353, 15.121], [3.763, 1.667, 13.868], [9.46, 7.758, 6.042], [1.359, 9.927, 12.113], [7.792, 2.586, 6.669], [8.871, 6.288, 5.822], [6.225, 4.461, 11.877], [4.228, 0.171, 14.276], [6.048, 6.744, 11.026], [8.246, 1.367, 5.679], [5.685, 9.951, 11.323], [8.867, 2.793, 7.88], [5.132, 2.487, 13.377], [2.251, 5.004, 8.753], [7.91, 5.144, 8.203], [0.867, 8.528, 12.743], [3.472, 9.816, 8.234], [10.242, 9.251, 9.738], [1.735, 2.278, 16.582], [0.35, 8.804, 14.234], [1.43, 9.432, 22.742], [5.663, 9.13, 12.729], [8.509, 0.743, 16.902], [0.256, 2.545, 18.128], [5.515, 5.767, 18.994], [6.672, 5.934, 22.745], [5.051, 4.975, 16.748], [0.262, 5.734, 18.333], [1.744, 7.681, 20.926], [9.488, 9.437, 22.693], [9.484, 5.941, 22.7], [8.448, 9.419, 18.89], [8.458, 9.166, 15.279], [5.525, 0.684, 22.314], [4.275, 4.191, 20.732], [8.117, 5.937, 21.223], [3.4, 9.404, 19.021], [4.315, 7.454, 18.644], [4.275, 0.684, 20.727], [7.0, 4.186, 20.93], [6.887, 5.951, 17.436], [6.999, 0.685, 20.929], [2.984, 7.616, 17.041], [4.231, 5.944, 22.691], [8.01, 4.157, 17.401], [0.176, 5.642, 15.377], [5.529, 4.185, 22.317], [4.334, 0.907, 18.609], [6.999, 7.686, 20.932], [4.1, 4.278, 18.477], [1.748, 0.684, 20.925], [9.527, 0.685, 20.739], [9.486, 2.435, 22.694], [6.674, 9.436, 22.745], [1.745, 4.188, 20.92], [2.863, 9.433, 21.209], [4.232, 9.436, 22.682], [9.791, 0.658, 18.539], [1.885, 9.359, 17.506], [0.282, 0.683, 22.32], [9.526, 4.188, 20.74], [5.524, 7.685, 22.318], [0.477, 7.909, 16.998], [0.283, 4.184, 22.321], [8.397, 7.416, 17.075], [0.28, 7.682, 22.324], [0.546, 9.484, 18.998], [1.429, 5.93, 22.744], [5.844, 8.99, 15.474], [1.429, 2.437, 22.737], [2.967, 5.936, 19.083], [2.993, 0.643, 17.133], [7.083, 2.237, 17.325], [2.865, 5.935, 21.212], [8.115, 9.436, 21.221], [4.232, 2.436, 22.681], [9.536, 4.13, 18.667], [6.673, 2.435, 22.741], [6.036, 0.354, 17.66], [3.17, 2.488, 15.089], [8.117, 2.435, 21.22], [9.705, 7.668, 18.609], [2.864, 2.437, 21.207], [5.457, 2.687, 18.436], [0.566, 0.287, 16.77], [9.527, 7.682, 20.739], [8.361, 5.993, 19.143], [1.495, 6.037, 16.78], [7.257, 9.317, 16.91], [4.274, 7.684, 20.729], [3.058, 2.468, 19.087], [8.407, 2.282, 19.116], [0.347, 3.79, 13.45], [5.608, 4.431, 14.765], [9.05, 7.076, 14.939], [7.763, 2.688, 12.862], [6.039, 7.91, 17.8], [9.823, 0.25, 14.97], [7.131, 5.919, 15.318], [6.576, 2.793, 15.576]]}, "structure_after_r2SCAN": {"cell_angstrom": [10.5, 10.5, 28.0], "elements": "O O O O Si Si O Si Si Si Si O O Si O O O O Si O O O Si O O O Si Si O Si Si Si Si O O O O Si O O O Si O Si O O O O Si O O O O O O Si Si O Si O O O O O Si O O O O Si O O Hf O O O O O O O O O O O O O O Hf O Hf O Hf O O Hf O O O O O Hf Hf O Hf O O O O O Hf O Hf Hf Hf O Hf O Hf O Hf O O O O O O Hf Hf Hf O Hf O O O Hf Hf Hf O O O O Hf Hf O O O Ho Ho Ho O O Ho O O", "tags": "1110011010111111010010010010010001010111011110111000001101001110101001011121111211222112221122121211212122222221122212121212111222121121211211121111111111", "positions_angstrom": [[1.448, 4.853, 11.336], [10.05, 7.885, 12.016], [1.842, 3.489, 16.626], [1.158, 9.436, 7.332], [10.282, 9.322, 8.138], [6.776, 7.58, 9.892], [6.46, 0.043, 14.074], [3.871, 9.848, 6.646], [6.297, 1.509, 13.247], [7.702, 5.45, 6.598], [3.497, 0.368, 9.465], [3.956, 5.516, 11.863], [0.55, 6.791, 9.844], [9.875, 7.776, 10.391], [2.4, 4.687, 13.738], [8.777, 4.698, 12.542], [6.388, 6.367, 6.399], [2.266, 1.599, 12.509], [8.786, 3.986, 8.991], [4.925, 8.612, 6.476], [10.297, 4.374, 9.324], [4.45, 1.598, 8.968], [5.206, 7.167, 7.159], [-0.048, 1.608, 11.671], [5.641, 7.363, 8.724], [8.546, 9.056, 5.558], [2.444, 5.614, 12.436], [4.771, 2.083, 7.455], [7.656, 3.997, 5.863], [1.037, 5.258, 9.787], [1.164, 9.407, 5.72], [3.706, 4.853, 8.055], [9.131, 0.048, 5.961], [4.744, 4.817, 9.376], [3.899, 6.18, 7.119], [8.025, 3.484, 10.304], [9.299, 10.493, 7.591], [7.687, 3.722, 11.876], [6.37, 0.746, 11.721], [6.701, 9.168, 10.145], [9.624, 7.906, 7.678], [1.292, 0.782, 11.451], [2.023, 7.165, 12.602], [5.254, 9.406, 13.844], [4.228, 10.122, 10.67], [0.422, 7.996, 5.312], [2.027, 0.831, 9.973], [8.386, 7.284, 9.985], [5.22, 5.239, 10.885], [3.931, 3.467, 7.223], [6.352, 2.299, 7.322], [4.395, 0.877, 6.411], [0.125, 0.099, 5.255], [2.744, 9.601, 5.462], [0.079, 1.75, 14.663], [3.434, 1.289, 13.589], [9.46, 7.758, 6.042], [1.381, 9.718, 11.92], [7.792, 2.586, 6.669], [8.871, 6.288, 5.822], [6.086, 4.182, 11.79], [3.849, -0.262, 13.759], [6.174, 6.525, 10.947], [8.246, 1.367, 5.679], [5.729, 9.892, 11.206], [8.867, 2.793, 7.88], [4.716, 2.102, 12.944], [2.251, 5.004, 8.753], [7.91, 5.144, 8.203], [0.972, 8.4, 12.748], [3.472, 9.816, 8.234], [10.248, 9.23, 9.741], [1.323, 1.544, 16.24], [0.623, 8.837, 14.242], [0.857, 8.656, 22.099], [5.54, 8.792, 12.386], [8.029, 0.064, 16.293], [-0.262, 1.832, 17.676], [4.99, 5.028, 18.454], [6.099, 5.157, 22.101], [4.469, 4.38, 16.218], [-0.283, 4.997, 17.715], [1.171, 6.905, 20.282], [8.915, 8.66, 22.049], [8.911, 5.165, 22.056], [7.915, 8.674, 18.25], [8.168, 8.405, 14.697], [4.952, -0.092, 21.67], [3.702, 3.415, 20.089], [7.544, 5.161, 20.58], [2.846, 8.64, 18.354], [3.796, 6.723, 18.0], [3.702, -0.092, 20.084], [6.427, 3.41, 20.286], [6.358, 5.237, 16.888], [6.426, -0.091, 20.285], [2.503, 6.881, 16.375], [3.658, 5.168, 22.047], [7.504, 3.418, 16.719], [-0.18, 4.873, 14.768], [4.956, 3.409, 21.673], [3.849, 0.094, 17.95], [6.426, 6.909, 20.288], [3.59, 3.539, 17.886], [1.175, -0.092, 20.282], [8.954, -0.091, 20.095], [8.913, 1.659, 22.05], [6.1, 8.659, 22.102], [1.172, 3.412, 20.276], [2.29, 8.657, 20.566], [3.658, 8.66, 22.039], [9.248, -0.081, 17.982], [1.333, 8.616, 16.73], [-0.291, -0.093, 21.676], [8.953, 3.412, 20.096], [4.951, 6.908, 21.674], [-0.039, 7.11, 16.329], [-0.29, 3.408, 21.677], [7.897, 6.648, 16.48], [-0.293, 6.906, 21.68], [0.013, 8.669, 18.308], [0.856, 5.154, 22.1], [5.321, 8.328, 14.978], [0.856, 1.661, 22.093], [2.419, 5.224, 18.436], [2.543, -0.159, 16.466], [6.552, 1.532, 16.619], [2.292, 5.159, 20.568], [7.542, 8.659, 20.578], [3.659, 1.66, 22.038], [8.994, 3.398, 18.041], [6.1, 1.659, 22.097], [5.588, -0.362, 17.052], [2.962, 1.988, 14.929], [7.544, 1.659, 20.576], [9.23, 6.908, 17.981], [2.291, 1.66, 20.564], [4.922, 1.951, 17.711], [0.045, -0.295, 16.329], [8.954, 6.906, 20.096], [7.807, 5.216, 18.522], [1.089, 5.318, 16.231], [6.837, 8.563, 16.307], [3.701, 6.908, 20.086], [2.521, 1.651, 18.392], [7.791, 1.543, 18.457], [0.319, 3.296, 13.189], [4.797, 4.11, 14.17], [8.521, 6.187, 14.363], [7.63, 2.433, 12.867], [5.566, 7.189, 17.245], [9.352, -0.295, 14.512], [6.534, 5.301, 14.752], [6.087, 2.327, 14.82]]}, "notes_on_the_results": {"known_limit": "Where our DFT code holds a lanthanide's 4f shell in the core, it uses pslibrary's PAW files with an added f projector. That projector was set by agreement with VASP, so a repeat in VASP isn't wholly independent. "}, "run_times": ["melt and quench of 2 cells with the learned potential PET-MAD, 64 runs (154 atoms): 1,901 to 5,498 s each on 4 vCPUs (AMD EPYC, Intel Xeon).", "r²SCAN relaxation in our DFT code, 128 runs (154 atoms): 103 to 530 s each on 16 vCPUs (AMD EPYC, Intel Xeon).", "HSE06 single point in our DFT code, 4 runs (154 atoms): 610 to 1,066 s each on 16 vCPUs (AMD EPYC, Intel Xeon)."]}